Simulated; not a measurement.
{"reaction": "B(OEt)3 + H2O → B(OH)(OEt)2 + EtOH", "what": "Exchange of OEt in triethoxyborane (TEB) with H2O, in the gas", "ligands": {"OEt": "ethoxo", "OH": "hydroxo"}, "about": "Each species is calculated as one uncharged molecule in vacuum, in its lowest form found, whatever its form in a real solid, liquid or vapour. Molecules are chosen to fill series, and some have never been made.", "series": ["Exchange of OEt in M(OEt)3 with H2O, in the gas", "Exchange of X in BX3 with H2O, in the gas", "Exchange of OEt in B(OEt)3 with a co-reactant, in the gas"], "method": {"program": "The DFT code, in Gaussian basis sets, with all electrons and scalar relativity (X2C).", "structures": "Shapes, conformers and spins were searched with the learned potential OrbMol-v2. The lowest few of each spin were then relaxed in PBE0-D3(BJ), which also gave the harmonic vibrations. That used x2c-TZVPPall on C and H, and the energies' basis on other atoms.", "energies": "Single points on those structures, each with a search for lower electronic states, in x2c-TZVPPall (quadruple zeta from K on) with added diffuse functions, and with no counterpoise correction. Open shells are unrestricted, and so is a singlet where that lowers it. Each species has the spin that is lowest in ωB97M-V, which is the main method. ωB97M(2) is a double hybrid.", "CCSD(T)": "On restricted Hartree–Fock orbitals, in x2c-TZVPPall, plus MP2's change on going to x2c-QZVPPall with added diffuse functions. Hf to Hg instead have cc-pwCVTZ-PP and cc-pwCVQZ-PP, with core potentials. The valence is correlated, with any shells just under it, and the rest is frozen. It isn't extrapolated to a complete basis.", "thermal_terms": "An ideal gas at 1 bar, of rigid rotors with PBE0-D3(BJ)'s unscaled harmonic vibrations. The entropy of modes under about 100 cm⁻¹ is damped by Grimme's formula. Only one conformer counts, so entropies and free energies of floppy molecules are rough. All the methods share these terms, and the spin–orbit shift.", "charges_and_bond_orders": "Intrinsic charges and spin populations come from the DFT code's own form of intrinsic atomic orbitals, and bond orders are Wiberg–Mayer indices in similar orbitals.", "spin_orbit_coupling": "Only degenerate radicals' first-order lowering is counted, from their PBE0 orbitals, or for a free atom from the DFT code's built-in PBE atom."}, "check_against_measurements": "This reaction counts as unchecked, as the check had too few cases like it. On 30 measured exchange enthalpies (nearly all the mean, per ligand, of replacing all of a centre's halides, methyls or hydrides with HF or water), ωB97M-V is off by a mean of 5 kJ/mol (11%), and passes the marks that were set beforehand.", "check_of_the_search": "Of 139 random reactions that were searched again, with 2.5 times the effort and other random starts, 0 of 263 species and 2 of 32 saddles came out over 4 kJ/mol lower. The largest fall in a barrier was 41 kJ/mol (13%). The reaction enthalpies moved by a mean of 0.1 kJ/mol (0.04%). That leaves out 1 whose repeat hadn't ended.", "products_less_reactants": {"enthalpy_at_298_K_kJ_per_mol": {"ωB97M-V": 7.0, "PBE0-D3(BJ)": 5.0, "r²SCAN-D4": 5.5, "ωB97M(2)": 7.3, "CCSD(T)": 8.7}, "agreement": "The 5 values agree on its sign. They span 4 kJ/mol, or 54% of ωB97M-V's.", "its_parts_kJ_per_mol": {"ωB97M-V electronic energy": 5.2, "spin–orbit shift": 0.0, "PBE0-D3(BJ) zero-point energy": 5.4, "heating to 298 K": -3.6}, "PBE0-D3(BJ)_entropy_at_298_K_J_per_mol_K": 34, "ωB97M-V_Gibbs_energy_at_1_bar_kJ_per_mol": {"298 K": -3, "500 K": -11, "700 K": -20}, "D3(BJ)_dispersion's_part_of_PBE0's_value_kJ_per_mol": 5.7}, "barrier": {"path": "One step, in the reactant's spin, in which one molecule of the co-reactant binds to the centre, and passes a hydrogen to the leaving ligand's donor atom. No other mechanism was searched, and one may be faster. Any complex of the two reactants isn't calculated here. Where a Lewis acid meets a base such as NH3 or H2O, the barrier from their complex can be higher by 100 kJ/mol or more.", "search": "It's the lowest found in 48 tries with the learned potential OrbMol-v2, refined in PBE0-D3(BJ). Only the potential's own saddle, which lies close by, was followed downhill to both sides.", "check_against_measurements": "This kind of step is unchecked, as the check had no such case. A check on 9 measured activation energies (of β-hydride elimination from alkyls of B, Al and Ga, and of the decay of SiH4, Si2H6 and GeH4) missed its marks, as only 5 gave a saddle in PBE0. With ωB97M-V added for such saddles, 9 of the same cases give one, and ωB97M-V is off by a mean of 10 kJ/mol (6.3%), and most on Si2H6, whose saddle lies under its products. Its changes between like molecules are 83% off, and too few are clear for a verdict.", "from_the_separate_reactants_to_the_saddle_without_tunnelling": {"enthalpy_at_298_K_kJ_per_mol": {"ωB97M-V": 90.0, "PBE0-D3(BJ)": 84.5, "r²SCAN-D4": 81.5, "ωB97M(2)": 94.7, "CCSD(T)": 95.7}, "agreement": "The 5 values agree on its sign. They span 14 kJ/mol, or 16% of ωB97M-V's.", "its_parts_kJ_per_mol": {"ωB97M-V electronic energy": 96.6, "spin–orbit shift": 0.0, "PBE0-D3(BJ) zero-point energy": -0.7, "heating to 298 K": -5.9}, "PBE0-D3(BJ)_entropy_at_298_K_J_per_mol_K": -153, "ωB97M-V_Gibbs_energy_at_1_bar_kJ_per_mol": {"298 K": 136, "500 K": 167, "700 K": 198}, "D3(BJ)_dispersion's_part_of_PBE0's_value_kJ_per_mol": -9.3}, "saddle_in_PBE0-D3(BJ)": {"imaginary_wavenumber_cm⁻¹": 1210, "breaking": [{"bond": "O–H", "length_Å": 1.214, "order": 0.39}, {"bond": "B–O", "length_Å": 1.572, "order": 0.64}], "forming": [{"bond": "O–H", "length_Å": 1.209, "order": 0.39}, {"bond": "B–O", "length_Å": 1.612, "order": 0.61}], "moving_hydrogen's_intrinsic_charge_e": 0.41, "centre's_intrinsic_charge_e": 0.66, "atoms_Å": "B 0.000 0.000 0.000; C -2.057 -1.438 2.055; C -1.003 -1.941 1.094; O 0.064 -1.026 0.946; H -2.529 -0.536 1.663; H -2.832 -2.194 2.199; H -1.615 -1.211 3.028; H -1.457 -2.151 0.122; H -0.566 -2.870 1.469; C -2.784 1.198 -2.113; C -1.358 1.192 -1.620; O -1.215 0.194 -0.635; H -3.473 1.405 -1.292; H -2.921 1.963 -2.880; H -3.047 0.229 -2.541; H -0.669 0.996 -2.450; H -1.096 2.170 -1.201; C -0.321 2.107 2.553; C 0.916 1.529 1.912; O 0.692 1.310 0.525; H -0.600 3.049 2.077; H -0.142 2.295 3.614; H -1.158 1.414 2.466; H 1.194 0.587 2.390; H 1.755 2.224 1.992; O 1.252 -0.110 -1.009; H 1.481 0.797 -0.234; H 1.733 -0.912 -0.793"}}, "rates": {"method": "Transition-state theory for this one path, with no tunnelling or recrossing, for a free precursor molecule in 100 Pa of the co-reactant. It's capped where the step or its reverse would outrun the collisions of hard spheres 5 Å across. Where the two bind by over about 90 kJ/mol, most of the precursor can be held as their complex, and reacts more slowly than this. It's the forward rate alone, in the high-pressure limit, so a small molecule at a reactor's pressure can be far slower, and a surface far faster. The rates aren't checked against measurements, and an error of 10 kJ/mol changes one 8-fold at 300 °C. The methods share their entropies, whose error can be tenfold too, and isn't in the spread.", "200 °C": {"log10_of_the_rate_per_s": {"ωB97M-V": -8.0, "PBE0-D3(BJ)": -7.4, "r²SCAN-D4": -7.0, "ωB97M(2)": -8.5, "CCSD(T)": -8.6}, "spread_across_methods_in_powers_of_ten": 1.6, "in_ωB97M-V": {"set_by": "the saddle", "ΔH_kJ_per_mol": 90, "log10_of_the_prefactor_of_exp(−ΔH/RT)_per_s": 1.9}}, "300 °C": {"log10_of_the_rate_per_s": {"ωB97M-V": -6.2, "PBE0-D3(BJ)": -5.7, "r²SCAN-D4": -5.4, "ωB97M(2)": -6.6, "CCSD(T)": -6.7}, "spread_across_methods_in_powers_of_ten": 1.3, "in_ωB97M-V": {"set_by": "the saddle", "ΔH_kJ_per_mol": 90, "log10_of_the_prefactor_of_exp(−ΔH/RT)_per_s": 2.0}}, "400 °C": {"log10_of_the_rate_per_s": {"ωB97M-V": -4.9, "PBE0-D3(BJ)": -4.5, "r²SCAN-D4": -4.3, "ωB97M(2)": -5.3, "CCSD(T)": -5.4}, "spread_across_methods_in_powers_of_ten": 1.1, "in_ωB97M-V": {"set_by": "the saddle", "ΔH_kJ_per_mol": 91, "log10_of_the_prefactor_of_exp(−ΔH/RT)_per_s": 2.1}}}, "species": [{"species": "B(OEt)3", "name": "triethoxyborane (TEB)", "formula": "C6H15BO3", "spin": "singlet", "starts_relaxed": {"by the learned potential": 48, "by DFT, until clearly higher": 3}, "in_PBE0-D3(BJ)": {"bonds_to_the_centre": [{"ligand": "OEt", "count": 3, "distances_Å": {"B–O": 1.364}, "bond_order": 1.07, "relaxed_force_constant_N_per_m": 605, "ligand's_intrinsic_charge_e": -0.22}], "angles_degrees": {"O–B–O": [120]}, "centre's_charge_e": {"intrinsic": 0.67, "Bader": 2.38}, "dipole_moment_D": 0.3, "highest_filled_level_eV": -8.01, "orbital_gap_eV": 7.88, "zero_point_energy_kJ_per_mol": 575.5, "entropy_at_298_K_J_per_mol_K": 454, "strongest_harmonic_infrared_bands_[cm⁻¹,km/mol]": [[1368, 487], [1401, 212], [1456, 423], [1523, 208], [3055, 185]], "atoms_Å": "B 0.000 0.000 0.000; C -2.081 -1.975 1.423; C -0.705 -2.162 0.828; O 0.072 -0.981 0.944; H -2.635 -1.212 0.875; H -2.646 -2.909 1.373; H -2.010 -1.672 2.469; H -0.780 -2.457 -0.222; H -0.159 -2.943 1.361; C -1.979 1.853 -1.705; C -0.907 0.855 -2.074; O -0.793 -0.166 -1.097; H -1.720 2.368 -0.779; H -2.090 2.601 -2.493; H -2.940 1.353 -1.569; H -1.155 0.355 -3.013; H 0.055 1.359 -2.201; C 0.741 1.960 2.422; C 1.538 1.347 1.294; O 0.732 1.142 0.146; H 0.287 2.900 2.107; H 1.388 2.161 3.279; H -0.050 1.281 2.744; H 1.984 0.402 1.611; H 2.344 2.017 0.987"}}, {"species": "H2O", "name": "water", "formula": "H2O", "smiles": "O", "spin": "singlet"}, {"species": "B(OH)(OEt)2", "name": "diethoxy(hydroxy)borane", "formula": "C4H11BO3", "spin": "singlet", "starts_relaxed": {"by the learned potential": 40, "by DFT, until clearly higher": 3}, "in_PBE0-D3(BJ)": {"bonds_to_the_centre": [{"ligand": "OH", "count": 1, "distances_Å": {"B–O": 1.37}, "bond_order": 1.08, "relaxed_force_constant_N_per_m": 600, "ligand's_intrinsic_charge_e": -0.24}, {"ligand": "OEt", "count": 2, "distances_Å": {"B–O": 1.364}, "bond_order": 1.07, "relaxed_force_constant_N_per_m": 611, "ligand's_intrinsic_charge_e": -0.23}], "angles_degrees": {"O–B–O": [119, 121]}, "centre's_charge_e": {"intrinsic": 0.69, "Bader": 2.38}, "dipole_moment_D": 0.4, "highest_filled_level_eV": -8.1, "orbital_gap_eV": 7.94, "zero_point_energy_kJ_per_mol": 427.2, "entropy_at_298_K_J_per_mol_K": 406, "strongest_harmonic_infrared_bands_[cm⁻¹,km/mol]": [[1374, 217], [1405, 257], [1444, 243], [1469, 227], [1531, 171]], "atoms_Å": "B 0.000 0.000 0.000; O -0.226 0.273 -1.324; H -0.996 -0.196 -1.647; C -1.357 -0.100 2.902; C -0.676 -1.130 2.032; O -0.851 -0.842 0.653; H -0.907 0.883 2.756; H -1.257 -0.368 3.956; H -2.420 -0.036 2.663; H -1.110 -2.119 2.195; H 0.390 -1.184 2.267; C 1.446 2.871 0.083; C 1.940 1.447 -0.015; O 1.061 0.551 0.649; H 2.161 3.552 -0.384; H 1.323 3.166 1.126; H 0.488 2.981 -0.427; H 2.053 1.152 -1.061; H 2.910 1.342 0.474"}}, {"species": "EtOH", "name": "ethanol", "formula": "C2H6O", "smiles": "CCO", "spin": "singlet"}], "run_times": ["search over shapes, conformers and spins, with the learned potential OrbMol-v2, 4 runs (3 to 25 atoms): 13 to 128 s each on 4 vCPUs (AMD EPYC).", "PBE0-D3(BJ) relaxations and vibrations, in the DFT code, 2 runs (19 to 25 atoms): 70 to 110 s each on 8 vCPUs (AMD EPYC).", "single points in four functionals, with PBE0's charges and bond orders, in the DFT code, 2 runs (19 to 25 atoms): 56 to 94 s each on 8 vCPUs (AMD EPYC).", "PBE0-D3(BJ) relaxations and vibrations, in the DFT code, 2 runs (3 to 9 atoms): 7 to 13 s each on 4 vCPUs (AMD EPYC).", "single points in four functionals, with PBE0's charges and bond orders, in the DFT code, 2 runs (3 to 9 atoms): 13 to 28 s each on 4 vCPUs (AMD EPYC).", "CCSD(T) in a triple-zeta basis, and MP2 in a quadruple-zeta one, in the DFT code (25 atoms): 410 s on 32 vCPUs (AMD EPYC).", "CCSD(T) in a triple-zeta basis, and MP2 in a quadruple-zeta one, in the DFT code (3 atoms): 3 s on 4 vCPUs (AMD EPYC).", "CCSD(T) in a triple-zeta basis, and MP2 in a quadruple-zeta one, in the DFT code (19 atoms): 214 s on 16 vCPUs (AMD EPYC).", "CCSD(T) in a triple-zeta basis, and MP2 in a quadruple-zeta one, in the DFT code (9 atoms): 7 s on 8 vCPUs (AMD EPYC).", "search for the saddle point, with the learned potential OrbMol-v2 (28 atoms): 691 s on 4 vCPUs (AMD EPYC).", "PBE0-D3(BJ) saddle search and vibrations, in the DFT code (28 atoms): 61 s on 16 vCPUs (AMD EPYC).", "single points in four functionals, with PBE0's charges and bond orders, in the DFT code (28 atoms): 60 s on 16 vCPUs (AMD EPYC).", "CCSD(T) in a triple-zeta basis, and MP2 in a quadruple-zeta one, in the DFT code (28 atoms): 41 s on one H200."]}